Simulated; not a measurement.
{"formula": "C5H7N3OS2", "space_group": "P-1", "property": "Bader charges", "method": {"name": "r²SCAN+rVV10, with Bader's analysis of the density", "program": "our DFT code", "known_error": "In our tests on over 100 crystals, our DFT code's and VASP's mean charges of an element differed by 0.01 e in the median, and by about 0.3 e at most, in perchlorates, where our DFT code's match a calculation with all the electrons."}, "notes": ["Sites are numbered by element in the order of the structure's list, and are given only where an element's atoms differ by 0.05 e or more.", "A Bader charge is not an oxidation state: in a salt it's usually smaller, and in an alloy it also counts how the atoms share the space.", "Our own script averages the atoms' charges, and gives any maximum of the density on a bond between two like atoms of a non-metal or metalloid to those atoms.", "The remaining notes are on the crystal's structure and ground state.", "In a crystal of molecules, the gap in r²SCAN+rVV10 was typically 35 to 45% narrower than by G₀W₀ in our tests."], "structure": {"cell": {"a": 4.999, "b": 7.795, "c": 9.741, "alpha": 89.07, "beta": 93.09, "gamma": 104.25}, "sites": [["C", "2i", 0.0688, 0.3295, 0.1286], ["C", "2i", 0.1313, 0.8324, 0.1141], ["C", "2i", 0.1553, 0.6681, 0.663], ["C", "2i", 0.2986, 0.2051, 0.5897], ["C", "2i", 0.4357, 0.1987, 0.4577], ["H", "2i", 0.0809, 0.8586, 0.2176], ["H", "2i", 0.0776, 0.1477, 0.574], ["H", "2i", 0.1982, 0.9591, 0.0612], ["H", "2i", 0.2365, 0.5947, 0.4708], ["H", "2i", 0.2924, 0.7599, 0.1193], ["H", "2i", 0.3408, 0.3389, 0.6311], ["H", "2i", 0.3812, 0.1232, 0.6649], ["O", "2i", 0.3402, 0.0923, 0.3655], ["N", "2i", 0.0882, 0.4438, 0.3364], ["N", "2i", 0.2176, 0.4423, 0.217], ["N", "2i", 0.3155, 0.6812, 0.5523], ["S", "2i", 0.1815, 0.3022, 0.9669], ["S", "2i", 0.2494, 0.7885, 0.8127]], "relaxed_in": "r²SCAN+rVV10", "starting_structure": "a measured one from the Crystallography Open Database"}, "values": {"mean_charges_e": {"C": 0.52, "H": 0.14, "O": -1.23, "N": -0.97, "S": 0.29}, "charges_of_unlike_sites_e": {"C1": 0.32, "C2": -0.16, "C3": 0.98, "C4": -0.06, "C5": 1.5, "H1": 0.1, "H2": 0.07, "H3": 0.06, "H4": 0.53, "H5": 0.09, "H6": 0.06, "H7": 0.08, "N1": -0.8, "N2": -0.75, "N3": -1.37, "S1": 0.21, "S2": 0.38}, "mean_basin_volumes_Å3": {"C": 8.2, "H": 5.4, "O": 16.2, "N": 13.6, "S": 23.8}}, "ground_state": {"method": "r²SCAN+rVV10", "program": "our DFT code", "energy_above_hull_meV_per_atom": 212, "magnetic_order": "none"}, "notes_on_the_results": {"notes": ["The remaining notes are on the crystal's structure and ground state.", "Its volume ends 7% smaller than in the measured structure from which it began. The calculation leaves out thermal and zero-point expansion."]}, "run_times": {"this_property": ["Our DFT code, r²SCAN+rVV10 single point with Bader charges (36 atoms, 112 k-points): 23 s on 16 vCPUs (AMD EPYC)."]}}